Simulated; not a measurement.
{"step": "SiCl3F* → SiCl2F* + Cl*", "face": "TaSi₂(10-12)", "about": "Part of a network of reactions for the thermal atomic layer deposition of TaSi2 on itself. The slab was cut from the crystal at rev-vdW-DF2's lattice (a = 4.800, c = 6.586 Å), and is 7.6 Å thick, with its lowest 52% of atoms held and Si outermost. In rev-vdW-DF2 it had the lowest surface energy of 24 endings of 6 low-index faces that aren't polar, each in its smallest cell, at chemical potentials midway between those of the film's equilibria with its two neighbouring solids. In rev-vdW-DF2's tests of this slab with Cl, CO and an adatom, a finer k-mesh than the energies' moved an energy of adsorption by up to 0.009 eV (0.6%), a wider cell (where the site was the same) by 0.01 eV (0.7%), and more held layers by 0.06 eV (3.8%), where the percentages are of those energies' mean size.", "method": "Plane-wave PAW DFT in our DFT code. rev-vdW-DF2 made the structures and vibrations, from starts that learned potentials proposed, and r²SCAN+rVV10, optB88-vdW and RPBE are single points on those structures. optB88-vdW is close kin to rev-vdW-DF2, so their agreement shows little, and RPBE has no dispersion, so it binds large fragments too weakly. A star marks what is adsorbed. Each fragment is alone in its cell on a clean face, where a film that grows is crowded and rough. Energies are electronic, with no zero-point energy unless they say so. The slab is Ta27Si60, with its lowest 45 atoms held, in a cell of 1.53 nm² by 27.5 Å, with a dipole correction. Its k-mesh is 2×2 shifted for structures and 3×3 shifted for energies, which are extrapolated from a Gaussian smearing of 0.2 eV. Each energy had a search for lower electronic states. rev-vdW-DF2's also tested for a magnet, and the other methods have spin only where it found one. Wavenumbers are with the slab held still, so by the reduced mass the stretch of a bond to one of its atoms is too low, by up to about half where that atom is much the lighter. Reactants and products are each at their lowest found, and apart, from runs that aren't among those timed here. For a metal complex that any cycle doses, a whole silane, H2, O2, O3 and N2O, that is only among the forms in which it lands from the gas. Free molecules and solids were relaxed in rev-vdW-DF2 too, in cells and meshes of their own, and each method has one cutoff for them and the slab. Atoms count as bonded within 1.22 times the sum of their covalent radii plus 0.1 Å, and hollows of different stacking aren't told apart.", "search": "The learned potential PET-MAD began 18 scans and 40 guesses with the bonds half made, and refined the lowest, which it also tried at 24 other places. Another learned potential climbed from 32 copies of the lowest tops. DFT tried 3 of the lowest paths, and a lower one may exist. Moves between sites and conformers are taken to be faster than the step. One calculator jumped between all these structures, which is the likely cause of any warning on its trajectory's energy.", "known_errors": ["Against 15 barriers of small molecules on Ru, Rh, Ir and NiAl, derived from measurements (three are those of functionals that match molecular beams, one of them RPBE), the mean absolute error was 0.41 eV (46% of the mean size) in rev-vdW-DF2, 0.50 (55%) in r²SCAN+rVV10, 0.35 (39%) in optB88-vdW and 0.16 (18%) in RPBE. On average rev-vdW-DF2 put the 7 from the gas 0.56 eV (77%) too low, the 5 splittings on the surface 0.29 eV (31%) too low and the 3 recombinations 0.28 eV (22%) too high. In rev-vdW-DF2, 29 differences between them of over 0.2 eV (0.87 on average) were 58% off, and 86% had the right sign. So rev-vdW-DF2 missed our pass mark (0.2 eV and 25%, with differences under 50% off and 85% right in sign). RPBE met it. Trends between faces are barely tested. No measured case had a halogen, a precursor or a large ligand, or was on Mo or a silicide.", "A random 162 steps were searched again on PET-MAD alone, about three times as hard and from another seed. In rev-vdW-DF2 its top was over 0.1 eV lower (about 14% of a typical barrier) in 24, and that much higher in 11. Only 10 of the lower ones were converged saddles that lead to the products, and those were at most 0.5 eV lower.", "As a test of the program alone, VASP made r²SCAN+rVV10 single points on the same structures for 1099 steps of smaller fragments without spin. Its barriers differed from our DFT code's by a mean 0.004 eV (0.6% of their mean size), and by at most 0.03."], "outcome": "The top is a saddle that was converged on DFT's forces, with a negative curvature along its mode. DFT relaxations from its two sides gave the structures before and after it. Those could stop at 0.05 eV/Å, so either may be a shelf and no true minimum.", "top_above_the_reactants_eV": {"rev-vdW-DF2": 0.57, "r²SCAN+rVV10": 0.63, "optB88-vdW": 0.62, "RPBE": 0.76, "range": "0.19 eV, 29% of their mean size (0.06 eV without RPBE)"}, "top_above_the_free_molecule_eV": {"rev-vdW-DF2": 0.17, "r²SCAN+rVV10": 0.23, "optB88-vdW": 0.12, "RPBE": 0.97, "range": "0.85 eV, 228% of their mean size (0.11 eV without RPBE)", "signs": "agree"}, "reaction_energy_eV": {"rev-vdW-DF2": -0.97, "r²SCAN+rVV10": -0.98, "optB88-vdW": -0.88, "RPBE": -0.54, "range": "0.44 eV, 52% of their mean size (0.10 eV without RPBE)", "signs": "agree"}, "rates": {"about": "By transition-state theory, at kT/h over the highest in free energy of the top and the two sides, with no tunnelling, diffusion or count of equivalent paths. Where two fragments meet, a constant is per site, and is to be multiplied by both coverages. The adsorbate's atoms vibrate harmonically on a rigid slab, with imaginary modes and those under 50 cm⁻¹ raised to that, which understates the entropy of what is loosely bound.", "°C": [200, 300, 400], "forward": {"rev-vdW-DF2_zero_point_change_to_the_top_eV": -0.03, "rev-vdW-DF2_prefactor_over_the_top_at_300_°C_per_s": "1.2e+12", "log10_rate_constant_per_s": {"rev-vdW-DF2": [6.3, 7.3, 8.0], "r²SCAN+rVV10": [5.6, 6.7, 7.6], "optB88-vdW": [5.7, 6.8, 7.6], "RPBE": [4.3, 5.7, 6.6], "range": [2.0, 1.6, 1.4], "range_without_RPBE": [0.7, 0.6, 0.4]}}, "backward": {"rev-vdW-DF2_zero_point_change_to_the_top_eV": 0.0, "rev-vdW-DF2_prefactor_over_the_top_at_300_°C_per_s": "4.4e+12", "log10_rate_constant_per_s": {"rev-vdW-DF2": [-3.8, -0.9, 1.1], "r²SCAN+rVV10": [-4.6, -1.6, 0.5], "optB88-vdW": [-3.3, -0.5, 1.4], "RPBE": [-1.2, 1.2, 2.9], "range": [3.4, 2.8, 2.4], "range_without_RPBE": [1.3, 1.1, 0.9]}}, "from_the_gas": {"about": "Of an ideal gas that is trapped at every collision, and then either leaves or takes this step, on 15 sites a nm².", "collisions_per_site_and_s_at_10_Pa": [6500.0, 5900.0, 5500.0], "log10_chance_per_collision": {"rev-vdW-DF2": [-6.2, -5.7, -5.3], "r²SCAN+rVV10": [-6.8, -6.2, -5.7], "optB88-vdW": [-5.6, -5.2, -4.9], "RPBE": [-14.8, -12.8, -11.3], "range": [9.2, 7.6, 6.4], "range_without_RPBE": [1.2, 1.0, 0.8]}}}, "in_rev-vdW-DF2": {"apart": {"SiCl3F*": "no bond to the slab", "Cl*": "Cl to 1 Si and 1 Ta", "SiCl2F*": "Si to 1 Ta"}, "along_the_path": {"before": {"eV_against_the_top_on_the_structures_mesh": -0.46, "parting_Si2–Cl3_Å": 2.03, "bonded": "no bond to the slab"}, "top": {"eV_against_the_top_on_the_structures_mesh": 0.0, "parting_Si2–Cl3_Å": 2.16, "bonded": "Si to 1 Si; Cl to 1 Ta"}, "after": {"eV_against_the_top_on_the_structures_mesh": -1.04, "parting_Si2–Cl3_Å": 3.57, "bonded": "Si to 1 Si; Cl to 1 Si and 1 Ta"}}, "at_the_top": {"bonds_to_the_slab_Å": {"Si2–Si(s)": [2.84], "Cl3–Ta(s)": [2.76]}, "own_bonds_Å": {"F1–Si2": 1.61, "Si2–Cl3": 2.16, "Si2–Cl4": 2.07, "Si2–Cl5": 2.06}, "bader_charge_e": -0.25, "bader_charges_e": {"F1": -0.86, "Si2": 2.77, "Cl3": -0.72, "Cl4": -0.72, "Cl5": -0.72}, "work_function_eV": {"clean": 4.94, "with_it": 5.19}, "d_band_centre_of_the_bonded_atoms_when_clean_eV": 0.62, "largest_move_of_a_slab_atom_Å": 0.13, "wavenumbers_cm-1": "92i 18 37 48 71 78 140 159 194 233 244 352 479 529 841", "structure_Å": "F1 0.00 0.00 2.59; Si2 -1.59 0.08 2.77; Cl3 -2.61 1.83 2.02; Cl4 -1.70 0.62 4.76; Cl5 -2.66 -1.69 2.75; Si(s) -1.34 -0.43 -0.02; Ta(s) -2.96 1.53 -0.70"}}, "notes": ["SiCl3F* is taken as it lands from the gas, with no full bond from its Si to the slab. A form with one may be much lower, and may be the one in which it lands on another face.", "In RPBE the reactant lies above the free molecule at this structure, so that method's rates here mean little."], "run_times": ["a search for a fragment's poses with the learned potential PET-MAD (92 atoms): 499 s on 16 vCPUs (AMD EPYC).", "a search for a step's saddles with the learned potential PET-MAD (92 atoms): 1,604 s on 16 vCPUs (AMD EPYC).", "rev-vdW-DF2 search for a saddle and its ends in our DFT code, with the learned potential PET-MAD choosing the steps, 2 runs (92 atoms): 1,024 to 1,631 s each on 16 vCPUs (AMD EPYC).", "rev-vdW-DF2 relaxation of a slab in our DFT code (87 atoms): 36 s on 16 vCPUs (AMD EPYC).", "rev-vdW-DF2 single point on a slab in our DFT code, with a search for lower electronic states, 3 runs (87 to 92 atoms): 43 to 578 s each on 16 vCPUs (AMD EPYC).", "r²SCAN+rVV10 single point on a slab in our DFT code, with a search for lower electronic states, 2 runs (87 to 92 atoms): 309 to 459 s each on 16 vCPUs (AMD EPYC, Intel Xeon).", "optB88-vdW single point on a slab in our DFT code, with a search for lower electronic states, 2 runs (87 to 92 atoms): 106 to 141 s each on 16 vCPUs (AMD EPYC).", "RPBE single point on a slab in our DFT code, with a search for lower electronic states, 2 runs (87 to 92 atoms): 67 to 87 s each on 16 vCPUs (AMD EPYC).", "searches for saddles and their ends with a learned potential, and not DFT (92 atoms): 27 s on one shared H100.", "rev-vdW-DF2 force constants of an adsorbate by finite differences in our DFT code (92 atoms): 970 s on 16 vCPUs (AMD EPYC)."]}